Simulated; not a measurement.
{"formula": "PdCrSbO6", "space_group": "P4_2nm", "property": "magnetic ground state among collinear orders", "method": {"name": "r²SCAN+U (U = 1 eV on Cr)", "program": "dft", "known_error": "On oxides and halides with a U in our tests, it told rightly whether a magnet has a net moment or is an antiferromagnet in 158 of 184, missed measured ordered moments by 0.3 μB on average, and gave an order to 10 of 11 that really have none. Its competing phases and elements may have used one too. Put on one zero, their energies agreed within 0.13 meV per atom in nine of ten, but about one magnetic run in fifty ended in another state."}, "notes": ["The moments are spins alone, and a site's is that within a sphere whose radius is about 0.4 of its atom's shortest bond.", "The values with spin–orbit coupling rest on a further run, with no atom moved and the spins started along c. All the others leave it out.", "In our tests on oxides, the gap in r²SCAN with a U missed measured ones by 0.5 eV on average, and was about as often too wide as too narrow."], "caution": "Some of these results are doubtful; see the notes after them.", "structure": {"cell": {"a": 4.572, "c": 9.241}, "sites": [["Pd", "2a", 0, 0, 0], ["Cr", "2a", 0, 0, 0.333], ["Sb", "2a", 0, 0, 0.6658], ["O", "4c", 0.1925, 0.1925, 0.1689], ["O", "4c", 0.1924, 0.1924, 0.4993], ["O", "4c", 0.1946, 0.1946, 0.8315]], "relaxed_in": "r²SCAN+U (U = 1 eV on Cr)", "starting_structure": "a calculated one from the Alexandria database"}, "values": {"magnetic_order": "antiferromagnetic", "kind_of_order_is_decided_in_this_method": true, "net_moment_μB_per_formula_unit": 0.0, "site_moments_μB": {"Cr": [2.38, -2.38]}, "with_spin_orbit": {"sizes_of_spin_moments_μB": {"Cr": 2.38}}, "without_it_on_the_same_k_points": {"sizes_of_spin_moments_μB": {"Cr": 2.38}}, "list_of_orders": [{"order": "the ground state's order (spins opposed in all of the Cr–Cr pairs at 4.57 Å and half at 5.64 Å)", "energy_meV_per_magnetic_atom": -4.8}, {"order": "spins opposed in half of the Cr–Cr pairs at 4.57 Å and half at 5.64 Å", "energy_meV_per_magnetic_atom": -3.2}, {"order": "spins opposed in none of the Cr–Cr pairs at 4.57 Å and all at 5.64 Å", "energy_meV_per_magnetic_atom": -0.9}, {"order": "spins opposed in none of the Cr–Cr pairs at 4.57 Å and half at 5.64 Å", "energy_meV_per_magnetic_atom": -0.5}, {"order": "parallel spins", "energy_meV_per_magnetic_atom": 0}]}, "ground_state": {"method": "r²SCAN+U", "program": "dft", "energy_above_hull_meV_per_atom": 7}, "notes_on_the_results": {"notes": ["By their coarse meshes of k-points, the list's energies can be several meV off.", "Spins are opposed in all of the Cr–Cr pairs at 4.57 Å and in half at 5.64 Å. The spins form (111) layers 1.5 Å apart, two up and two down.", "This is the lowest state found from eight collinear starts. The list's distances and energies, per Cr, are from rougher runs with fewer k-points, on the structure relaxed from parallel spins. With the full k-points, and relaxed only where that promised a gain, this state lies 4.8 meV per Cr below parallel spins. Relaxing this order promised next to no gain, so its structure is the one to which the parallel start relaxed. The list leaves out the state without moments, which lies at +2297."]}}